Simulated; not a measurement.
{"formula": "C21H15FO2", "space_group": "P2_1", "property": "spin–orbit splittings at the band edges", "method": {"name": "r²SCAN with spin–orbit coupling", "program": "dft", "known_error": "In our tests on 11 semiconductors with no atom heavier than tellurium, r²SCAN's split-off energies were typically 5% under the measured ones (in Carrier and Wei, arXiv:cond-mat/0403409), while its gaps are usually too narrow, and its spin splittings have had only one test against measurement (Sakano et al., arXiv:1205.3005)."}, "notes": ["The bands, and so the gap, were made self-consistent with spin–orbit coupling, with no atom moved.", "Coordinates of k are in the reciprocal axes of the conventional cell.", "The remaining notes are on the crystal's structure and ground state.", "In a crystal of molecules, the gap in r²SCAN+rVV10 was typically 35 to 45% narrower than by G₀W₀ in our tests."], "values": {"r²SCAN_gap_without_the_coupling_eV": 3.07, "r²SCAN_gap_with_the_coupling_eV": 3.07, "valence_top_at": "near k = (0.33, 0, 0.17)", "conduction_bottom_at": "zone-boundary point k = (0.5, 0, 0)", "valence_spin_splitting_meV": 1, "conduction_spin_splitting_meV": 0, "conduction_spin_splitting_coefficient_α_eV_Å": "under 0.05"}, "structure": {"cell": {"a": 6.118, "b": 15.113, "c": 8.036, "beta": 96.58}, "sites": [["C", "2a", -0.013, 0, 0.2657], ["C", "2a", 0.0236, 0.7678, 0.7952], ["C", "2a", 0.0367, 0.3536, 0.2505], ["C", "2a", 0.0588, 0.5119, 0.9056], ["C", "2a", 0.0875, 0.049, -0.0043], ["C", "2a", 0.1082, 0.9006, 0.6616], ["C", "2a", 0.1922, 0.0277, 0.3407], ["C", "2a", 0.2202, 0.7294, 0.7554], ["C", "2a", 0.2115, 0.1669, 0.6247], ["C", "2a", 0.2629, 0.0129, 0.5252], ["C", "2a", 0.292, 0.0756, 0.0731], ["C", "2a", 0.2839, 0.2441, 0.7062], ["C", "2a", 0.3061, 0.8641, 0.6238], ["C", "2a", 0.344, 0.0652, 0.2445], ["C", "2a", 0.3638, 0.7771, 0.6691], ["C", "2a", 0.3555, 0.0958, 0.6132], ["C", "2a", 0.3545, 0.6827, 0.2383], ["C", "2a", 0.4209, 0.8363, 0.1327], ["C", "2a", 0.4203, 0.9319, 0.5407], ["C", "2a", 0.426, 0.6045, 0.3188], ["C", "2a", 0.4972, 0.7533, 0.2229], ["H", "2a", 0.0434, 0.0561, 0.8622], ["H", "2a", 0.0419, 0.1615, 0.5686], ["H", "2a", 0.0846, 0.2287, 0.136], ["H", "2a", 0.1349, 0.4717, 0.6622], ["H", "2a", 0.1885, 0.3828, 0.2201], ["H", "2a", 0.1705, 0.2989, 0.7128], ["H", "2a", 0.1836, 0.6889, 0.1857], ["H", "2a", 0.2574, 0.6621, 0.7948], ["H", "2a", 0.2426, 0.8436, 0.1247], ["H", "2a", 0.3102, 0.5511, 0.3295], ["H", "2a", 0.4099, 0.1044, -0.0021], ["H", "2a", 0.4644, 0.8359, 0.0043], ["H", "2a", 0.4978, 0.8944, 0.1943], ["H", "2a", 0.5167, 0.7491, 0.6365], ["H", "2a", 0.5036, 0.0848, 0.3056], ["O", "2a", 0.074, 0.9846, 0.6071], ["O", "2a", 0.4008, 0.4298, 0.5112], ["F", "2a", 0.2581, 0.4862, 0.9801]], "relaxed_in": "r²SCAN+rVV10", "starting_structure": "a measured one from the Crystallography Open Database"}, "ground_state": {"method": "r²SCAN+rVV10", "program": "dft", "energy_above_hull_meV_per_atom": 212, "magnetic_order": "none"}, "notes_on_the_results": {"notes": ["Without the coupling, neither edge is a threefold level that lies clear of the other bands, so no split-off energy is given.", "Spins at the valence edge: the band's two branches lie 1.1 meV apart. The edge is a valley away from the k-points at which time reversal makes them meet, so it has no linear coefficient.", "Spins at the conduction edge: the band's two branches lie within 1 meV of each other. Near the zone-boundary point k = (0.5, 0, 0) they have no splitting that is linear in k, or one with a coefficient under 0.05 eV Å.", "The remaining notes are on the crystal's structure and ground state.", "Its volume ends 7% smaller than in the measured structure from which it began. The calculation leaves out thermal and zero-point expansion."]}, "run_times": {"this_property": ["r²SCAN single point, 2 runs (78 atoms): 23 s (12 k-points) and 44 s (60 k-points) on 16 vCPUs (Intel Xeon).", "r²SCAN single point with band energies, 3 runs (78 atoms, 12 k-points): from 53 s (bands at 37 k-points) to 77 s (bands at 46 k-points) on 16 vCPUs (Intel Xeon), summing to 3.2 min.", "r²SCAN+SOC single point with band energies (78 atoms, 12 k-points, with a search for the band edges over many further k-points): 6.5 min on 16 vCPUs (Intel Xeon).", "Together these used 2.9 vCPU-hours."]}}